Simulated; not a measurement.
{"formula": "Sr2MgSb2", "space_group": "Cmc2_1", "property": "second-order optical susceptibility", "method": {"name": "r²SCAN perturbation theory to third order, for the electrons at low frequency with the ions held, on the structure from r²SCAN+rVV10", "program": "The DFT code, with our own scripts for the figures over directions", "known_error": "In our tests on CdTe, ZnGeP₂, GaAs and ZnO, whose gaps in r²SCAN are under 1.5 eV, the largest entries were 1.2, 1.2, 1.35 and 3.2 times those measured with infrared light (ZnO's by Zu et al., arXiv:2304.14532), and a smaller entry was far rougher."}, "notes": ["The response has local fields but no excitons, and keeps r²SCAN's own gap, which is about 1.2 eV on its k-mesh, though a mesh can miss the band edges.", "d is half of χ⁽²⁾, in Voigt's notation with x, y and z along a, b and c. Symmetry, and Kleinman's at low frequency, gives the entries that aren't listed, and all change sign in the inverted crystal.", "A powder's d is Kurtz and Perry's root mean square over orientations, which ignores phase matching. The largest d is a size, without its sign.", "The values leave out spin–orbit coupling.", "The remaining notes are on the crystal's structure and ground state.", "Without spin–orbit coupling, a narrow gap in r²SCAN+rVV10 of a compound of Sb, Te, Hg or Tl can be too wide as well as too narrow.", "With spin–orbit coupling a gap in r²SCAN+rVV10 is usually too narrow, so it needn't be nearer the real one than the gap without."], "structure": {"cell": {"a": 4.766, "b": 17.834, "c": 7.938}, "sites": [["Sr", "4a", 0, 0.0293, 0], ["Sr", "4a", 0, 0.2027, 0.3264], ["Mg", "4a", 0, 0.4051, 0.1545], ["Sb", "4a", 0, 0.1713, 0.7423], ["Sb", "4a", 0, 0.4364, 0.7891]], "relaxed_in": "r²SCAN+rVV10", "starting_structure": "a calculated one, made by putting other elements into a structure from the Materials Project or the Crystallography Open Database and relaxing it with the learned potential PET-OMat"}, "values": {"powder_d_pm_per_V": 11.9, "largest_d_with_pump_and_harmonic_polarised_alike_pm_per_V": 19.2, "light_polarised_for_that_d": "at θ = 39° from z and φ = 90° from x", "d_pm_per_V": {"d33": -16.4, "d32": -12.4, "d31": 9.34}, "refractive_indices_for_light_polarised": {"along a": 2.928, "along b": 2.861, "along c": 2.875}, "miller_ratio_pm_per_V": 0.03}, "ground_state": {"method": "r²SCAN+rVV10", "program": "dft", "energy_above_hull_meV_per_atom": 0, "magnetic_order": "none"}, "notes_on_the_results": {"notes": ["Miller's ratio is the powder's d over the cube of the mean linear susceptibility. The run bounds its own numerical error at 0.12 pm/V in an entry of d."]}, "run_times": {"this_property": ["r²SCAN DFPT Raman tensors and χ⁽²⁾ with their ground state (10 atoms, 75 k-points, 320-point k-mesh for the density and further k-points of its own for the field's response): 9.2 min on 16 vCPUs (AMD EPYC)."]}}